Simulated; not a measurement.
{"fragment": "N2H4", "formula": "H4N2", "covered_by": "(EtCp)*, 3 in the cell, or 1.9 a nm²", "abbreviations": {"EtCp": "ethylcyclopentadienyl, C7H9"}, "face": "Ir(111)", "about": "Part of a network of reactions for the thermal atomic layer deposition of Ir on itself. The slab was cut from the crystal at rev-vdW-DF2's lattice (a = 3.859 Å), and is 11.1 Å thick, with its lowest 67% of atoms held. In rev-vdW-DF2's tests of this slab with Cl, CO and an adatom, a finer k-mesh than the energies' moved an energy of adsorption by up to 0.02 eV (1.0%), a wider cell (where the site was the same) by 0.05 eV (2.3%), and more held layers by 0.06 eV (2.9%), where the percentages are of those energies' mean size.", "method": "Plane-wave PAW DFT in our DFT code. rev-vdW-DF2 made the structures and vibrations, from starts that learned potentials proposed, and r²SCAN+rVV10, optB88-vdW and RPBE are single points on those structures. optB88-vdW is close kin to rev-vdW-DF2, so their agreement shows little. RPBE has no dispersion, so it binds large fragments too weakly, to the slab and to each other. A star marks what is adsorbed. Energies are electronic, with no zero-point energy unless they say so. PET-MAD ran with D3 dispersion. The slab is Ir150, with its lowest 100 atoms held, in a cell of 1.61 nm² by 30 Å, with a dipole correction. Its k-mesh is 2×2 shifted for structures and 3×3 shifted for energies, which are extrapolated from a Gaussian smearing of 0.2 eV. Each energy had a search for lower electronic states. rev-vdW-DF2's also tested for a magnet, and the other methods have spin only where it found one. In a bond or a structure the slab's atoms are marked (s) and the layer's (l), and z is from the slab's highest atom under the layer alone. Atoms count as bonded within 1.22 times the sum of their covalent radii plus 0.1 Å, and hollows of different stacking aren't told apart. Wavenumbers are with the slab held still, so by the reduced mass the stretch of a bond to one of its atoms is too low, by up to about half where that atom is much the lighter. The layer is held still too, so the stretch of a heavy atom's bond to one of its light atoms can be several times too low. The layer's copies are spectators, and whatever the equation names is added to them. Every structure has that same count, which stay whole on the slab but are arranged anew, and its energy is taken against the layer alone, as its own search arranged it, which needn't be the lowest way. What is added can squeeze the spectators into the rest of a small cell, which can cost more than on a wide face at this coverage. Only a metal atom that is added, bare or in a complex, may bond to spectators, and not if one of its ligands is their like. Any other bond to one counts as another species, and so as another step. Whether such a layer would form, or last at a process's temperature, isn't tested here.", "the_layer_alone_in_rev-vdW-DF2": {"copies_by_their_bonds": {"C to 1 Ir (×5)": 3}}, "known_errors": ["Against 9 binding energies of H, O and small molecules on Ru, Rh and Ir, derived from measurements, the mean absolute error was 0.33 eV (29% of the mean size) in rev-vdW-DF2, 0.49 (43%) in r²SCAN+rVV10, 0.33 (29%) in optB88-vdW and 0.29 (25%) in RPBE. In rev-vdW-DF2, all of them were too strong. RPBE's error is mostly that of NH₃ and two alkanes, which it binds too weakly or not at all. In rev-vdW-DF2, 7 differences between them of over 0.2 eV (0.61 on average) were 25% off, and 100% had the right sign. So rev-vdW-DF2 missed our pass mark (0.2 eV and 25%, with differences under 50% off and 85% right in sign). Trends between faces are barely tested. No measured case had a halogen, a precursor or a large ligand, or was on Mo or a compound.", "That check is of clean faces. Among spectators only two values were checked, water's binding among O on Ru and CO's barrier to burning among O on Rh (with 0.44 of a layer, against the measured 0.5), and the mean absolute error was 0.18 eV (20% of the mean size) in rev-vdW-DF2, 0.33 (37%) in r²SCAN+rVV10, 0.18 (21%) in optB88-vdW and 0.27 (30%) in RPBE. These are too few for a pass.", "A lower arrangement may exist. A fragment that is no step's reactant has seldom had such a start.", "Of 161 random states and tops on covered faces, a search twice as long from another seed found one lower by over 0.1 eV for 29 (18%), by 1.12 eV at most, and only a higher one for 25. It found one for 1 of the 2 that had none.", "In 14 random cases with no spin in the narrower cells, VASP's r²SCAN+rVV10 gave the saddles' heights over their two ends within 0.008 eV of this program's on average (1.0% of their mean size), and 0.04 eV at worst."], "search": "The learned potential PET-MAD relaxed 73 starts, and then 32 changes to the lowest. Another learned potential relaxed the lowest again. DFT relaxed 4 of the proposed structures.", "reaction": "N2H4(g) → N2H4*", "its_energy_eV": {"covered": {"rev-vdW-DF2": -1.31, "r²SCAN+rVV10": -1.49, "optB88-vdW": -1.34, "RPBE": -0.52, "range": "0.97 eV, 83% of their mean size (0.18 eV without RPBE)", "signs": "agree"}, "clean": {"rev-vdW-DF2": -1.73, "r²SCAN+rVV10": -1.99, "optB88-vdW": -1.65, "RPBE": -0.74}}, "rise_from_the_clean_face_eV": {"rev-vdW-DF2": 0.42, "r²SCAN+rVV10": 0.5, "optB88-vdW": 0.31, "RPBE": 0.22, "range": "0.28 eV, 77% of their mean size (0.19 eV without RPBE)", "signs": "agree"}, "in_rev-vdW-DF2": {"bonded": "N to 1 Ir", "bonded_on_the_clean_face": "N to 1 Ir (×2)", "bonds_to_the_slab_Å": {"N4–Ir(s)": [2.14]}, "own_bonds_Å": {"N1–H2": 1.03, "N1–H3": 1.04, "N1–N4": 1.45, "N4–H5": 1.03, "N4–H6": 1.03}, "bader_charge_e": 0.19, "bader_charges_e": {"N1": -0.65, "H2": 0.35, "H3": 0.35, "N4": -0.65, "H5": 0.39, "H6": 0.39}, "work_function_eV": {"the_layer_alone": 3.85, "with_it": 3.81}, "wavenumbers_cm-1": "50 94 112 238 276 433 624 896 1084 1099 1192 1422 1551 1604 3213 3276 3301 3370", "to_the_nearest_spectators_Å": ["H2–H(l) 2.62", "H6–H(l) 3.00", "H3–H(l) 3.04"], "structure_Å": "N1 0.00 0.00 2.76; H2 -0.65 -0.72 2.41; H3 0.91 -0.30 2.37; N4 -0.34 1.18 1.99; H5 -1.28 1.48 2.28; H6 0.31 1.93 2.26; Ir(s) -0.34 1.13 -0.15; H(l) -3.24 -1.11 2.36; H(l) -0.90 4.67 2.36; H(l) 3.94 -0.34 2.64"}, "notes": ["Some of the clean face's values are from a cell of another width."], "run_times": ["a search for a fragment's layers with the learned potential PET-MAD (262 atoms): 4,219 s on 16 vCPUs (AMD EPYC).", "anneals by molecular dynamics, and relaxations with a learned potential, and not DFT (198 atoms): 129 s on one shared H100.", "relaxations with a learned potential, and not DFT, 2 runs (198 to 204 atoms): 1 to 2 s each on one shared H100.", "rev-vdW-DF2 relaxation of a slab in our DFT code, 8 runs (198 to 204 atoms): 288 to 842 s each on 16 vCPUs (AMD EPYC, Intel Xeon).", "a run of our DFT code that needed more memory, 2 runs (198 atoms): 354 to 375 s each on 16 vCPUs (AMD EPYC).", "rev-vdW-DF2 single point on a slab in our DFT code, with a search for lower electronic states, 3 runs (198 to 204 atoms): 757 to 1,034 s each on 32 vCPUs (AMD EPYC).", "a search for a fragment's poses with the learned potential PET-MAD (156 atoms): 227 s on 16 vCPUs (AMD EPYC).", "a search for a fragment's poses among spectators with the learned potential PET-MAD (204 atoms): 1,045 s on 16 vCPUs (AMD EPYC).", "r²SCAN+rVV10 single point on a slab in our DFT code, with a search for lower electronic states (198 atoms): 1,107 s on 16 vCPUs (AMD EPYC).", "optB88-vdW single point on a slab in our DFT code, with a search for lower electronic states (198 atoms): 340 s on 16 vCPUs (AMD EPYC).", "RPBE single point on a slab in our DFT code, with a search for lower electronic states (198 atoms): 311 s on 16 vCPUs (AMD EPYC).", "rev-vdW-DF2 single point on a slab in our DFT code, with a search for lower electronic states (198 atoms): 130 s on 16 vCPUs (AMD EPYC).", "rev-vdW-DF2 force constants of an adsorbate by finite differences in our DFT code (204 atoms): 3,606 s on 16 vCPUs (Intel Xeon).", "r²SCAN+rVV10 single point on a slab in our DFT code, with a search for lower electronic states (204 atoms): 1,787 s on 32 vCPUs (Intel Xeon).", "optB88-vdW single point on a slab in our DFT code, with a search for lower electronic states (204 atoms): 386 s on 32 vCPUs (Intel Xeon).", "RPBE single point on a slab in our DFT code, with a search for lower electronic states (204 atoms): 114 s on 32 vCPUs (AMD EPYC)."]}